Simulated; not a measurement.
{"formula": "KZnF3", "space_group": "Pm-3m", "property": "lattice thermal conductivity", "of": {"temperature_K": 300}, "method": {"name": "the phonons' Boltzmann equation with three-phonon, four-phonon and isotope scattering, and wave-like tunnelling between branches, on forces from r²SCAN", "program": "The DFT code, phono3py 4.13 and FourPhonon 1.3, with our own scripts for the force constants", "known_error": "In our test of r²SCAN near 300 K on 7 crystals with such strongly damped phonons, it was typically a factor of 1.4 from the measured value, and mostly too low."}, "notes": ["The conductivity is a mean over directions, for the perfect lattice as it is at 0 K, whether or not that survives to this temperature.", "The force constants were fitted to the forces in 74 randomly displaced supercells, with Born charges found by perturbation theory with r²SCAN.", "The strongest bonds set the cubic forces' share, which says little of a loosely held atom.", "The carriers' medians are weighted by the heat that each mode carries, and that of the free path needn't be the product of the other two. These medians follow whichever modes still carry the heat, so more scattering can raise them.", "Branches are counted from the lowest at each wavevector.", "The phonons' mesh has 2,197 wavevectors, and a listed mode's share of the heat is that of all its equivalent wavevectors together. The modes nearest Γ also stand for the longer waves that the mesh misses, so their shares, and those of the lowest frequencies, depend on the mesh. The four-phonon rates are sampled at random, so the lifetime and share of a mode that is scattered mostly that way can be far off.", "Tunnelling between branches is in the conductivity, and is left out of the shares of the heat and of the medians.", "The grains' walls are taken to scatter every phonon.", "Wavevectors q are in the reciprocal axes of the conventional cell.", "The remaining notes are on the crystal's structure and ground state.", "The gap of a halide in r²SCAN is typically 25 to 35% too narrow, by our tests."], "caution": "Some of these results are doubtful; see the notes after them.", "structure": {"cell": {"a": 4.046}, "sites": [["K", "1a", 0, 0, 0], ["Zn", "1b", 0.5, 0.5, 0.5], ["F", "3c", 0, 0.5, 0.5]], "relaxed_in": "r²SCAN", "starting_structure": "a measured one from the Crystallography Open Database"}, "values": {"conductivity_W_per_m_K": 3.3, "isotopically_pure_conductivity_W_per_m_K": 3.3, "conductivity_in_100_nm_grains_W_per_m_K": 3.0, "frequency_below_which_heat_is_carried_in_100_nm_grains_cm-1": {"50%": 104, "90%": 271}, "percent_of_heat_by_the_lowest_three_branches_in_100_nm_grains": 56, "lattice_thermal_diffusivity_mm2_per_s": 1.2, "isochoric_heat_capacity_MJ_per_m3_K": 2.81, "heat_carriers": {"median_free_path_nm": 3.3, "median_speed_km_per_s": 2.8, "median_lifetime_ps": 1.5, "percent_of_heat_capacity_that_carries_half_the_heat": 4.5}, "frequency_below_which_heat_is_carried_cm-1": {"50%": 95, "90%": 244}, "percent_of_heat_by_frequency_cm-1": {"0 to 50": 19, "50 to 100": 34, "100 to 150": 15, "150 to 200": 12, "200 to 250": 10, "250 to 300": 2, "300 to 350": 2, "350 to 400": 4, "over 400": 2}, "percent_of_heat_by_branch": {"1": 20, "2": 18, "3": 23, "4": 1, "5": 3, "6": 4, "7 to 15": 31}, "modes_that_carry_the_most_heat": [{"branch": 3, "at": "q = (1/13, 0, 0)", "equivalent_wavevectors": 6, "frequency_cm-1": 37, "speed_km_per_s": 5.8, "lifetime_ps": 13, "percent_of_heat": 4.7}, {"branch": 3, "at": "q = (1/13, 1/13, 0)", "equivalent_wavevectors": 12, "frequency_cm-1": 51, "speed_km_per_s": 5.5, "lifetime_ps": 8.1, "percent_of_heat": 4.5}, {"branch": 3, "at": "q = (2/13, 1/13, 0)", "equivalent_wavevectors": 24, "frequency_cm-1": 79, "speed_km_per_s": 5.0, "lifetime_ps": 3.4, "percent_of_heat": 2.5}, {"branch": 3, "at": "q = (2/13, 1/13, 1/13)", "equivalent_wavevectors": 24, "frequency_cm-1": 86, "speed_km_per_s": 5.0, "lifetime_ps": 3.2, "percent_of_heat": 2.2}, {"branch": 1, "at": "q = (1/13, 0, 0)", "equivalent_wavevectors": 6, "frequency_cm-1": 19, "speed_km_per_s": 3.0, "lifetime_ps": 21, "percent_of_heat": 2.0}, {"branch": 2, "at": "q = (1/13, 0, 0)", "equivalent_wavevectors": 6, "frequency_cm-1": 19, "speed_km_per_s": 3.0, "lifetime_ps": 21, "percent_of_heat": 2.0}, {"branch": 3, "at": "q = (1/13, 1/13, 1/13)", "equivalent_wavevectors": 8, "frequency_cm-1": 62, "speed_km_per_s": 5.4, "lifetime_ps": 6.0, "percent_of_heat": 1.9}, {"branch": 2, "at": "q = (1/13, 1/13, 0)", "equivalent_wavevectors": 12, "frequency_cm-1": 30, "speed_km_per_s": 3.2, "lifetime_ps": 9.9, "percent_of_heat": 1.9}], "heat_capacity_weighted_anharmonic_linewidth_percent_of_frequency": 6.1, "that_linewidth_without_four_phonon_scattering_percent": 4.0, "cubic_forces_at_classical_thermal_displacements_percent_of_harmonic": 23, "four_phonon_percent_of_heat_carrying_phonons_scattering": 25, "tunnelling_percent_of_conductivity": 13}, "measured": ["The measured thermal conductivity of the lattice is 5.5 W/(m K), at room temperature, on a single crystal (quoted by Knoop, thesis, 2022).", "Defects scatter too, so a real sample's value tends to lie below a perfect crystal's."], "ground_state": {"method": "r²SCAN", "program": "dft", "energy_above_hull_meV_per_atom": 0, "magnetic_order": "none"}, "notes_on_the_results": {"notes": ["The conductivity would be 42% higher without four-phonon scattering, and unchanged in the relaxation-time approximation.", "Our own correction for the longest sound waves, which phono3py's mesh samples poorly, gives 7% of the conductivity.", "Tunnelling isn't calculated again for the mean values without four-phonon scattering, with one isotope of each element and in grains, but is held at 0.42 W/(m K).", "By the fitted force constants, the lowest optical mode at Γ is 132 cm⁻¹, with 76% of its kinetic energy on K, 12% on Zn and 12% on F; and the lowest mode of the waves that double the cell, at R, is 60 cm⁻¹, with 100% of its kinetic energy on F.", "At 300 K its phonons are strongly damped. Heat then also shifts their frequencies, which is left out, and can change the value by a third or more.", "A separate calculation of its harmonic spectrum, by frozen waves, found no imaginary mode at its own wavevectors."]}, "run_times": {"this_property": ["Drawing of randomly displaced supercells: 1 s on 4 vCPUs (AMD EPYC).", "r²SCAN single point, 78 runs: from 7 s (20 atoms, 2×2×2 k-mesh) to 20 s (30 atoms, 18 k-points) on 4 vCPUs (AMD EPYC), summing to 14 min.", "r²SCAN DFPT permittivity and Born charges with their ground state (5 atoms, 128 k-points, further k-points of its own for the field's response): 7 s on 4 vCPUs (Intel Xeon Platinum 8259CL).", "phono3py and FourPhonon, phonon Boltzmann transport with three-phonon scattering and randomly sampled four-phonon processes, after a fit of force constants to given forces (5 atoms, 2,197 three-phonon q-points): 70 s on 16 vCPUs (Intel Xeon).", "Together these used 76 vCPU-minutes."]}}